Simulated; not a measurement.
{"formula": "Be3Mn4Si3O12S", "space_group": "P-43n", "property": "altermagnetism and spin splitting", "method": {"name": "r²SCAN+U (U = 1.7 eV on Mn)", "program": "dft", "known_error": "Its classing of a given order agreed with a second analysis for all 137 antiferromagnets in our tests, and r²SCAN overstated the largest splitting by 40% in the one metal that we set against photoemission (Yang et al., arXiv:2405.12575)."}, "notes": ["These values belong to the calculated collinear order, which may well not be the real one, and another order would have others.", "The remaining notes are on the crystal's structure and ground state.", "In our tests on oxides, the gap in r²SCAN with a U missed measured ones by 0.5 eV on average, and was about as often too wide as too narrow.", "r²SCAN+U can choose the wrong magnetic order, or give one to a crystal that really has none."], "structure": {"cell": {"a": 8.296}, "sites": [["Be", "6c", 0.25, 0.5, 0], ["Mn", "8e", 0.171, 0.171, 0.171], ["Si", "6d", 0.25, 0, 0.5], ["O", "24i", 0.0828, 0.3589, 0.6414], ["S", "2a", 0, 0, 0]], "relaxed_in": "r²SCAN+U (U = 1.7 eV on Mn)", "starting_structure": "a calculated one from the Materials Project"}, "values": {"is_altermagnet": true, "largest_spin_moment_within_a_sphere_μB": 4.11, "wave_type": "d", "mean_splitting_in_the_top_1_eV_of_filled_states_eV": 0.03, "mean_splitting_in_the_bottom_1_eV_of_empty_states_eV": 0.04, "largest_splitting_in_those_filled_states_eV": 0.166, "is_clearly_below_other_sorts_of_order": false, "best_other_order_less_best_altermagnet_meV_per_magnetic_atom": 0.0}, "ground_state": {"method": "r²SCAN+U", "program": "dft", "energy_above_hull_meV_per_atom": 0, "magnetic_order": "antiferromagnetic"}, "notes_on_the_results": {"notes": ["In the calculated order, spins are opposed in 2/3 of the Mn–Mn pairs at 4.01 Å and in 2/3 at 4.54 Å. The real crystal's pattern can be another.", "It is an altermagnet, of d-wave type. No translation or inversion takes one spin's atoms to the other's, but a fourfold rotoinversion does. So the two spins' bands are split, with a sign that changes across two surfaces through Γ. Of the orders that were searched, the best that isn't an altermagnet lies within 0.5 meV per Mn of it, which is too close to rank. That compares the best order of each sort on the structure and k-points of the search's rougher runs, and so leaves out what each gains by relaxing. An order that alternates from cell to cell is no altermagnet. For each of the 5 distinct ways to double the cell, the one that is most like this order was also run, with no atom moved from this order's own relaxed structure. The lowest of those, which alternates across the (110) planes, lies within 0.5 meV per Mn of it, which is too close to rank. The energy that is given for the best other order counts the lowest of the doubled cells too.", "The splittings leave out spin–orbit coupling, and are between each band and the same band of the other spin at its k-point. A mean splitting is over a mesh of 251 k-points that is skewed to keep off the planes where symmetry allows no splitting. The largest splitting found in the top 1 eV of the filled states is 0.17 eV, between −0.68 and −0.51 eV from the valence top, at a point near k = (0.22, 0.2, 0.15). Bands are paired in order of energy, which understates a splitting where they cross. Here k is in the reciprocal axes of the conventional cell."]}, "run_times": {"this_property": ["r²SCAN+U single point with band energies (46 atoms, 5×5×5 k-mesh, bands at 125 k-points, spin-polarised): 3.7 min on 16 vCPUs (AMD EPYC).", "r²SCAN+U single point, 6 runs (spin-polarised): from 20 s to 90 s (both of those: 92 atoms, 16 k-points) on 16 vCPUs (AMD EPYC), summing to 5.8 min.", "Together these used 2.5 vCPU-hours."]}}